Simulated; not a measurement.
{"formula": "Zr(HPO4)2·H2O", "space_group": "P2_1/c", "property": "point defect", "of": {"defect": "N on O's site", "site": ["O", "4e", 0.2642, 0.7258, 0.766]}, "method": {"name": "r²SCAN+rVV10 supercell at one k-point, searched from several starting structures in PBEsol, corrected for its size, and set against HSE06's band edges", "program": "VASP 6.6.1, with our DFT code for the band edges and the permittivity, and pydefect 0.10.1 for the correction", "known_error": "Twenty-four acceptors' levels were 0.26 eV from measured ones on average, and mostly too deep; formation energies were 0.5 eV off for Schottky and Frenkel pairs, nearly all in halides, and a like calculation of neutral oxygen vacancies was 0.8 eV off."}, "notes": ["Only the nearest neighbours are listed, so longer bonds may be left out.", "The remaining notes are on the crystal's structure and ground state.", "The gap in r²SCAN+rVV10 is typically 20 to 30% too narrow, by our tests."], "caution": "Some of these results are doubtful; see the notes after them.", "structure": {"cell": {"a": 8.9, "b": 5.168, "c": 16.02, "beta": 111.43}, "sites": [["Zr", "4e", 0.24, 0.2455, 0.487], ["H", "4e", 0.1635, 0.0747, 0.2412], ["H", "4e", 0.2012, 0.6153, 0.2521], ["H", "4e", 0.3114, 0.7207, 0.831], ["H", "4e", 0.4251, 0.7374, 0.7307], ["P", "4e", -0.0044, 0.7452, 0.3827], ["P", "4e", 0.4718, 0.7393, 0.6067], ["O", "4e", 0.0504, 0.0251, 0.4017], ["O", "4e", 0.1025, 0.238, 0.2211], ["O", "4e", 0.1149, 0.1637, 0.0686], ["O", "4e", 0.1405, 0.5631, 0.406], ["O", "4e", 0.2642, 0.7258, 0.766], ["O", "4e", 0.3274, 0.5835, 0.0625], ["O", "4e", 0.3785, 0.1633, 0.4091], ["O", "4e", 0.4324, 0.038, 0.0723], ["O", "4e", 0.482, 0.2466, 0.7896]], "relaxed_in": "r²SCAN+rVV10", "starting_structure": "a calculated one from the Materials Project"}, "values": {"stable_charges": null, "transition_levels": null, "formation_energy_with_fermi_level_at_valence_band_top_eV": null, "formation_energy_with_fermi_level_in_mid_gap_eV": null}, "ground_state": {"method": "r²SCAN+rVV10", "program": "our DFT code", "energy_above_hull_meV_per_atom": 0, "magnetic_order": "none"}, "notes_on_the_results": {"notes": ["The perfect crystal gains by a distortion that a defect or a carrier set off in another calculation, so it is probably unstable at 0 K, and these numbers are for the undistorted form.", "Charges from +1 to −1 were calculated, in a supercell of 128 atoms whose images lie 10.3 Å apart. There, at one mean-value k-point, away from Γ, VASP relaxed ten defect structures with PBEsol, and then, with r²SCAN+rVV10, the best at each charge that the defect held. A relaxation stops, often at its first step in the second functional, once it is predicted to gain under 4 meV more in the first or 8 meV in the second, and that gain is counted. One that runs out of steps may have up to 50 meV left. The size correction (after Kumagai and Oba) uses a static permittivity of 5.5 to 8.4 by axis. Of three sites it is on the one that is lowest at a charge of −1, by 2.10 and 2.47 eV in PBEsol. Its other charges were started only there, and on another site its levels may differ. Of the nine sites that O has, only three were calculated.", "The band edges are HSE06's, by our DFT code, 6.8 eV apart. Aligned by the mean electrostatic potential, HSE06's valence-band top lies 0.84 eV below r²SCAN+rVV10's, and its conduction-band bottom 0.43 eV above r²SCAN+rVV10's, whose gap is 5.56 eV with the supercell's settings. Unless it is said below, a deep level stays put while those edges move, so its depth changes by that edge's shift.", "The defect's levels aren't settled, since at a charge of +1 a run didn't finish or didn't settle.", "The study goes on without counting those runs of the defect, so none of the numbers below is settled. That leaves no calculated state at a charge of +1, though one there may be stable. It may lie far lower, so any formation energy below may be far too high, and any charge beyond those that were calculated is a guess. As the Fermi level rises through the gap, the defect's charge goes from 0 to −1. (0/−1) lies 1.60 eV above the valence-band top and 5.23 eV below the conduction-band bottom. A missing state could only deepen the acceptor level.", "At a charge of −1, it has 4 H at 1.02 to 1.07 Å, where O had 2 H at 0.97 Å, and 4 H atoms have moved 0.5 to 0.7 Å off their sites. At a charge of 0, with one unpaired electron and 64% of the atoms' spin on one O, it has 4 H at 1.02 to 1.05 Å, where O had 2 H at 0.97 Å, and lies 0.3 Å off the site, and 2 H atoms have moved 0.8 to 0.9 Å off their sites.", "Formation energy, not settled: 1.28 eV with the Fermi level in mid-gap (3.09 eV at the valence-band top and −2.14 eV at the conduction-band bottom), under the conditions of growth that favour the defect most, with chemical potentials, counted from the elements at 0 K, of −1.03 eV for N and −1.90 eV for O, in equilibrium with H₂ gas at 1000 K and 1 bar, N₂ gas at 1000 K and 1 bar and solid ZrP₂O₇ (structure by analogy). Where the energy is below zero, the defect would form until it had moved the Fermi level.", "At a charge of 0 the defect can capture an electron from the conduction-band bottom, which frees 5.23 eV. Its luminescence isn't settled, since its levels aren't, so these numbers are only for information. The atoms then move, by 2.1 amu^½ Å in mass-weighted distance, and give 1.29 eV to phonons, so the emission peaks at 3.94 eV. Of that relaxation, 0.36 eV is the correction for the cell's size, mostly for the ions' polarisation beyond it. The motion and its forces are only those within the cell. By the forces that set off that motion, the phonons' mean energy is 115 meV, and so the Huang–Rhys factor is 11. That makes the band 0.91 eV wide at half its height in the cold, and 0.92 eV at 300 K. The two states' parabolas cross 3.0 eV up, which is the classical barrier to capture without light. Any error in HSE06's gap passes into these energies.", "At a charge of +1 at least one starting structure didn't settle, or rearranged the whole cell, and is left out.", "The remaining notes are on the crystal's structure and ground state.", "Learned potentials relaxed some other structures of this formula and put them higher, and DFT didn't calculate them, so one may still be lower."]}, "run_times": {"this_property": ["Our DFT code, r²SCAN single point, 2 runs (64 atoms): 8 s (18 k-points) and 14 s (60 k-points) on 16 vCPUs (AMD EPYC).", "Our DFT code, r²SCAN single point with band energies, 3 runs (64 atoms): from 18 s (32 k-points, bands at 4 k-points) to 28 s (18 k-points, bands at 43 k-points) on 16 vCPUs, summing to 67 s.", "Our DFT code, HSE06 single point with band energies (64 atoms, 8 k-points, bands at 1 k-point): 7.8 min on 16 vCPUs (Intel Xeon).", "Our DFT code, r²SCAN DFPT Γ-point phonons, permittivity and Born charges with their ground state (64 atoms, 18 k-points, further k-points of its own for the field's response): 2.4 min on 16 vCPUs (AMD EPYC).", "pydefect, finite-size charge corrections, 8 runs: 2 to 3 s each on 4 vCPUs (AMD EPYC), summing to 21 s.", "Its runs, timed or not, include those on the perfect crystal, and any on an element, but not those behind its hull of competing phases."]}}